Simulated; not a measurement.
{"material": "amorphous As₂₇Si₅S₅₅.₈Te₁₂.₂", "family": "chalcogenide glasses", "design": {"Ge": 0, "As": 27, "Sb": 0, "Si": 5, "Ga": 0, "chalcogens": {"S": 82, "Te": 18}}, "nominal_atomic_percent": {"As": 27, "Si": 5, "S": 55.76, "Te": 12.24}, "method": "A learned potential (a NEP fitted to r²SCAN-D3) cooled 16 melts of about 400 atoms from 1400 K at 0.5 K/ps in LAMMPS. The melts were cooled under 0.1 GPa, which was then released. The densities and neighbours are the potential's, at 300 K, over the 16 that stayed amorphous. The mean coordination counts an atom's neighbours, which lie within 1.18 times the sum of the covalent radii. The neighbours are counted in the same way. The rest are means over small cells, which the potential quenched faster. r²SCAN-D3 in the DFT code relaxed the atoms without spin, in a cell whose volume the potential had set, and HSE06 was run on the result. A gap lies between a cell's highest filled and lowest empty levels at Γ. The gap without tail states leaves about four orbitals per hundred atoms out of each band. The formation energy is from the elements' crystals, with no correction. The quench is many orders of magnitude faster than any real melt's, and the glass has no hydrogen or pores, so a deposited film may be denser or lighter. This composition may crystallise or unmix when it is really melted. In tests r²SCAN-D3 lowered the potential's resting cells by 20 to 75 meV/atom, so the potential's structures are approximate.", "check_against_measurements": {"summary": "This method's density was compared with 44 bulk chalcogenide glasses. It was 5% low on average and 12% low at worst, and a change between any two was off by 4.4% (root mean square). Between like glasses of one series it did no better than keeping the volume of an atom constant. The error follows the composition, for a reason that is unchecked. Ge–As–Se glasses with at most 25% Ge and at least 60% Se were 6 to 10% too light and GeS₂ 12%, while selenides with 33 to 40% Ge were within 2%, glasses with Ga within about 3%, and tellurides 0 to 5% too light. The number density is the same quantity over the known mean mass, so it has the same errors. No deposited film was compared, and nor was any gap, formation energy or coordination number.", "properties": {"density": {"bar": "met", "least_change_taken_as_resolved": "13%"}, "number density": {"bar": "met", "least_change_taken_as_resolved": "13%"}}}, "density_g_per_cm3": {"mean": 3.193, "standard_error": 0.01}, "atoms_per_nm3": {"mean": 34.881, "standard_error": 0.108}, "mean_coordination": {"mean": 2.385, "standard_error": 0.003}, "formation_energy_ev_per_atom": {"mean": -0.12, "standard_error": 0.001}, "r2scan_gap_ev": {"mean": 1.008, "standard_error": 0.137}, "r2scan_gap_without_tail_states_ev": {"mean": 1.786, "standard_error": 0.038}, "hse06_gap_ev": {"mean": 1.46, "standard_error": 0.18}, "hse06_gap_without_tail_states_ev": {"mean": 2.326, "standard_error": 0.042}, "each_glass_density_g_per_cm3": [3.146, 3.17, 3.212, 3.248, 3.15, 3.246, 3.224, 3.232, 3.194, 3.134, 3.149, 3.162, 3.181, 3.246, 3.188, 3.213], "neighbours": {"As": {"As": {"number": 0.025, "distance_angstrom": 2.583}, "S": {"number": 2.84, "distance_angstrom": 2.289}, "Te": {"number": 0.14, "distance_angstrom": 2.702}}, "Si": {"Si": {"number": 0.025, "distance_angstrom": 2.587}, "S": {"number": 4.0, "distance_angstrom": 2.134}}, "S": {"As": {"number": 1.375, "distance_angstrom": 2.289}, "Si": {"number": 0.359, "distance_angstrom": 2.134}, "S": {"number": 0.107, "distance_angstrom": 2.046}, "Te": {"number": 0.154, "distance_angstrom": 2.458}}, "Te": {"As": {"number": 0.309, "distance_angstrom": 2.702}, "S": {"number": 0.7, "distance_angstrom": 2.458}, "Te": {"number": 1.115, "distance_angstrom": 2.821}}}, "small_cells": {"asked": 6, "relaxed": 6, "with_hse06": 6, "whose_relaxation_ended_early": 0, "with_crystalline_order": 0}, "run_times": ["a learned potential's quench at 0.5 K/ps in LAMMPS, 4 melts to a run, 4 runs (400 atoms): 5,717 to 7,730 s each on 4 vCPUs (AMD EPYC).", "a learned potential's quench of 6 small cells in LAMMPS (81 atoms): 196 s on 4 vCPUs (AMD EPYC).", "r²SCAN-D3 relaxation, 6 runs (81 to 82 atoms): 97 to 354 s each on 16 vCPUs (AMD EPYC, Intel Xeon).", "r²SCAN-D3 single point, 6 runs (81 to 82 atoms): 7 to 33 s each on 16 vCPUs (AMD EPYC, Intel Xeon).", "HSE06 single point, 6 runs (81 to 82 atoms): 17 to 58 s each on 16 vCPUs (AMD EPYC, Intel Xeon)."]}